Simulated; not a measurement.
{"formula": "Pt", "space_group": "Fm-3m", "property": "the elastic constants, and the bulk, shear and Young's moduli", "method": {"name": "small strains, starting from the crystal as relaxed in revTPSS", "program": "VASP 6.6.1", "run_in": "revTPSS", "as_run": ["VASP strained the relaxed crystal, in revTPSS."], "in_general": "The cell is strained slightly along each independent direction, its atoms are relaxed, and the elastic constants are read from the stresses, in the ground state's own method and magnetic order. The moduli are Hill's means for a dense polycrystal at 0 K. They say how a perfect crystal gives at first, and nothing of when it yields or breaks. Our DFT code, VASP or ABINIT gives the forces and stresses, and our own scripts fit the constants to them. Outside our DFT code they also relax the atoms, and they correct VASP's stress for its cutoff."}, "notes": ["VASP strained the relaxed crystal, in revTPSS."], "values": {"bulk_modulus_in_GPa": 291, "shear_modulus_in_GPa": 65, "Young's_modulus_in_GPa": 181}, "structure": {"cell": {"a": 3.915}, "sites": [["Pt", "4a", 0, 0, 0]], "relaxed_in": "revTPSS", "starting_structure": "a measured one from the Crystallography Open Database"}, "notes_on_the_results": {"notes": ["Elastic constants in GPa (atoms relaxed under strains of about 2%): C₁₁ = 357, C₁₂ = 258, C₄₄ = 77.6.", "A polycrystal, by Hill's mean: bulk modulus 291 GPa, shear modulus 64.9 GPa, Young's modulus 181 GPa, Poisson's ratio 0.40."]}, "run_times": {"this_calculation": ["The learned potential PET-OMat, finite-difference Hessian to precondition DFT's relaxation, 2 runs (1 atom): 1 s each on 4 vCPUs (Intel Xeon).", "VASP, revTPSS relaxation in a fixed cell for the elastic constants, 2 runs (1 atom, 29×29×29 k-mesh, 1 step): 2.0 to 3.0 min each on 16 vCPUs (AMD EPYC).", "Together these used 80 vCPU-minutes."]}}